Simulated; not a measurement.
{"formula": "Mg4ZnIn3", "space_group": "P4/mmm", "property": "Bader charges", "method": {"name": "r²SCAN, with Bader's analysis of the density", "program": "our DFT code", "known_error": "In our tests on over 100 crystals, our DFT code's and VASP's mean charges of an element differed by 0.01 e in the median, and by about 0.3 e at most, in perchlorates, where our DFT code's match a calculation with all the electrons."}, "notes": ["Sites are numbered by element in the order of the structure's list, and are given only where an element's atoms differ by 0.05 e or more.", "A Bader charge is not an oxidation state: in a salt it's usually smaller, and in an alloy it also counts how the atoms share the space.", "Our own script averages the atoms' charges, and gives any maximum of the density on a bond between two like atoms of a non-metal or metalloid to those atoms.", "Electrons between the atoms, as in an electride, count as an atom's unless the density has a maximum there."], "structure": {"cell": {"a": 3.174, "c": 17}, "sites": [["Mg", "2g", 0, 0, 0.1036], ["Mg", "2g", 0, 0, 0.3688], ["Zn", "1c", 0.5, 0.5, 0], ["In", "1d", 0.5, 0.5, 0.5], ["In", "2h", 0.5, 0.5, 0.2378]], "relaxed_in": "r²SCAN", "starting_structure": "a calculated one from the Alexandria database"}, "values": {"mean_charges_e": {"Mg": 1.45, "Zn": -1.8, "In": -1.33}, "charges_of_unlike_sites_e": {"Mg1": 1.48, "Mg2": 1.41, "In1": -1.41, "In2": -1.29}, "mean_basin_volumes_Å3": {"Mg": 7.8, "Zn": 31.7, "In": 36.1}}, "ground_state": {"method": "r²SCAN", "program": "our DFT code", "energy_above_hull_meV_per_atom": 29, "magnetic_order": "none"}, "run_times": {"this_property": ["Our DFT code, r²SCAN single point with Bader charges (8 atoms, 484 k-points): 12 s on 4 vCPUs (AMD EPYC)."]}}